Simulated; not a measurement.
{"formula": "MnFe2O4", "space_group": "Fd-3m", "property": "the electronic and static permittivities, Born charges and optical vibrations at Γ", "method": {"name": "the dielectric response, starting from the crystal as relaxed in r²SCANh", "program": "our DFT code", "run_in": "r²SCAN+U, with HSE06's ε∞", "as_run": ["A magnet's response isn't set up here in r²SCANh, and r²SCAN gave no gap of 0.3 eV or more, so the crystal was relaxed again in r²SCAN+U, with a U of 2.5 eV on Fe and 1.7 eV on Mn. Its cell is then 1.9% larger, and its gap on the k-mesh is 1.03 eV."], "in_general": "Perturbation theory gives the electronic permittivity and, except in most magnets, the Born charges. Where it can't take the ground state's functional, another stands in. Harmonic vibrations give the ions' part. Against measurements, r²SCAN's electronic permittivity was typically 5% off (HSE06's 2%), at worst 31% high or 66% low, and the top frequency 3%. Across 120 crystals, r²SCAN's static permittivity was typically 4% off below 20, and 21% above. Our DFT code gives the electrons' response and force constants. A repeat uses VASP. Our own scripts take slopes where runs give only forces or Berry phases, impose symmetry and sum rules, find the modes, and apply Gonze and Lee's formulas.", "caveats": ["Our DFT code calculated the vibrations at Γ and the Born charges in r²SCAN+U, from the forces and the Berry phases with atoms moved, for the relaxed crystal, in its magnetic order. Perturbation theory here doesn't take that functional with spin, so the electronic permittivity is HSE06's, on the same structure. In our tests HSE06's electronic permittivity was 5% below the measured one in MnO, and 7 to 25% below PBEsol+U's in four oxides.", "It is calculated as a normal spinel, with all the Mn on the tetrahedral sites. Real samples are partly inverted."]}, "notes": ["Our DFT code calculated the vibrations at Γ and the Born charges in r²SCAN+U, from the forces and the Berry phases with atoms moved, for the relaxed crystal, in its magnetic order. Perturbation theory here doesn't take that functional with spin, so the electronic permittivity is HSE06's, on the same structure. In our tests HSE06's electronic permittivity was 5% below the measured one in MnO, and 7 to 25% below PBEsol+U's in four oxides."], "values": {"electronic_permittivity": "5.33 (in HSE06, on the structure from r²SCAN+U)", "static_permittivity": 16.5, "refractive_index": "2.308 (in HSE06, on the structure from r²SCAN+U)", "birefringence": "0 (in HSE06, on the structure from r²SCAN+U)", "lowest_optical_vibration_at_Γ_in_cm⁻¹": "128 (in r²SCAN+U)", "highest_vibration_at_Γ_without_the_longitudinal_shift_in_cm⁻¹": "633 (in r²SCAN+U)", "highest_vibration_at_Γ_with_the_longitudinal_shift_in_cm⁻¹": 633}, "structure": {"origin_choice": 2, "cell": {"a": 8.478}, "sites": [["Mn", "8a", 0.125, 0.125, 0.125], ["Fe", "16d", 0.5, 0.5, 0.5], ["O", "32e", 0.2608, 0.2608, 0.2608]], "relaxed_in": "r²SCANh", "starting_structure": "a measured one from the Crystallography Open Database"}, "notes_on_the_results": {"notes": ["A magnet's response isn't set up here in r²SCANh, and r²SCAN gave no gap of 0.3 eV or more, so the crystal was relaxed again in r²SCAN+U, with a U of 2.5 eV on Fe and 1.7 eV on Mn. Its cell is then 1.9% larger, and its gap on the k-mesh is 1.03 eV.", "Electronic permittivity ε∞, with the ions held: 5.33. Well below the gap and above the vibrations, the mean gives a refractive index of 2.308.", "Born charges in e, as means over directions: Mn +2.23, Fe +3.50 (principal values +2.78, +2.78 and +4.95), O −2.31.", "Static permittivity, with the ions free and the cell held: 16.5. Of the 11.2 that the ions add to the mean, 9.02 comes from the vibration at 305 cm⁻¹ (kinetic energy 50% O, 37% Fe and 13% Mn) and 1.41 from that at 356 cm⁻¹ (62% Fe, 27% O and 12% Mn). The polar vibrations' mean frequency, weighted by what each adds and taken over inverse squares, is 317 cm⁻¹.", "Optical vibrations at Γ, without the longitudinal shift, in cm⁻¹: 128 (×3), 179* (×3), 192 (×3), 213 (×2), 305* (×3), 315 (×3), 346 (×2), 349 (×3), 356* (×3), 412, 459 (×3), 464 (×2), 523* (×3), 561 (×3), 614, 633. Those marked * are infrared-active. The lowest one's kinetic energy is 92% Fe, and the highest one's 100% O. With the field that a long polar wave brings, the polar vibrations reach 618 cm⁻¹ at most, so the highest frequency is still the 633 of one that isn't polar.", "For comparison, the crystal was relaxed again and calculated wholly in PBEsol, with a U of 3.5 eV on Fe and 3.9 eV on Mn. Its volume there is 0.2% smaller. That gives a mean electronic permittivity of 6.67 and a static one of 19.4, with the lowest vibration at 118 cm⁻¹."]}, "run_times": {"this_calculation": ["Our DFT code, r²SCAN relaxation (14 atoms, 7×7×7 k-mesh, spin-polarised, 5 steps): 20 s on 16 vCPUs (AMD EPYC).", "Our DFT code, r²SCAN single point (14 atoms, 9×9×9 k-mesh, spin-polarised): 51 s on 4 vCPUs (Intel Xeon).", "Our DFT code, r²SCAN+U single point, 2 runs (14 atoms, spin-polarised): 16 s (4×4×4 k-mesh) and 38 s (6×6×6 k-mesh) on 4 vCPUs (Intel Xeon).", "Our DFT code, r²SCAN+U relaxation (14 atoms, 5×5×5 k-mesh, spin-polarised, 5 steps): 94 s on 4 vCPUs (Intel Xeon).", "Our DFT code, r²SCAN+U single point with band energies, 2 runs (14 atoms, 6×6×6 k-mesh, spin-polarised): 20 s (bands at 2 k-points) and 26 s (bands at 32 k-points) on 4 vCPUs (AMD EPYC).", "Our DFT code, r²SCAN+U finite-difference Γ-point phonons with their ground state (14 atoms, 5×5×5 k-mesh, spin-polarised): 35 s on 16 vCPUs (AMD EPYC).", "Our DFT code, r²SCAN+U single point with Berry-phase polarisation, 2 runs (14 atoms, 6×6×6 k-mesh, spin-polarised): 48 s to 2.1 min each on 4 vCPUs (AMD EPYC).", "Our DFT code, r²SCAN+U single point with Berry-phase polarisation, 3 runs (14 atoms, 6×6×6 k-mesh, spin-polarised): 44 to 73 s each on 16 vCPUs (AMD EPYC), summing to 3.0 min.", "Our DFT code, HSE06 single point (14 atoms, 4×4×4 k-mesh, spin-polarised): 57 s on 16 vCPUs (Intel Xeon).", "Our DFT code, HSE06 DFPT permittivity and Born charges with their ground state (14 atoms, 4×4×4 k-mesh, 6×6×6 k-mesh for the field's response in a reduced basis, 2×2×2 k-mesh for the exact exchange in that response, spin-polarised): 16 min on 32 vCPUs (Intel Xeon).", "Our DFT code, PBEsol+U single point, 2 runs (14 atoms, spin-polarised): 9 s (4×4×4 k-mesh) and 17 s (6×6×6 k-mesh) on 4 vCPUs.", "Our DFT code, PBEsol+U relaxation (14 atoms, 5×5×5 k-mesh, spin-polarised, 4 steps): 23 s on 4 vCPUs (AMD EPYC).", "Our DFT code, PBEsol+U single point with band energies, 2 runs (14 atoms, 6×6×6 k-mesh, spin-polarised): 19 s (bands at 2 k-points) and 26 s (bands at 47 k-points) on 4 vCPUs.", "Our DFT code, PBEsol+U DFPT Γ-point phonons, permittivity and Born charges with their ground state (14 atoms, 5×5×5 k-mesh, 8×8×8 k-mesh for the field's response in a reduced basis, spin-polarised): 3.9 min on 16 vCPUs (Intel Xeon).", "Together these used 11 vCPU-hours."]}}